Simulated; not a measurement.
{"step": "Ge• + H₂ → Ge–H + H", "site": "a dangling bond on Ge, backed by two Si and one Ge", "place": "0.5 Å into the Si₀.₅Ge₀.₅ from interface 2, relaxed Si₀.₅Ge₀.₅(001) under SiO₂", "stack": "SiO₂ on relaxed Si₀.₅Ge₀.₅(001)", "series": ["the step X• + H₂ → X–H + H (X is the site's own atom), at the dangling bonds in a stack of SiO₂ on relaxed Si₀.₅Ge₀.₅(001)", "X• + H₂ → X–H + H (X is the site's own atom), at the dangling bond that H112 leaves in a stack of SiO₂ on relaxed Si₀.₇₅Ge₀.₂₅(001), and in stacks of the same bonding, by the channel's share of Ge"], "model": "The clean cell has 212 atoms and is 11.1 × 11.1 Å in the plane. It repeats 18 Å of Si₀.₅Ge₀.₅ and 12 Å of amorphous SiO₂, with no vacuum. In the plane the Si₀.₅Ge₀.₅ has r²SCAN's lattice constant (a = 5.550 Å). The alloy is ordered, but its atoms that bond to the film's anions are all Si, and those that bear H are Ge. Its band edges are those of a 16-atom cell, which in r²SCAN lay within 0.06 eV (about 10% of the gap) of the mean of six random 64-atom ones. The film is one small, fully bonded network of about 2.2 g/cm³, which stands in for the glass. The channel's atoms with one, two and three bonds to O number 5, 2 and 1 at interface 1, and 4, 3 and 2 at interface 2. The cell is one of 48 networks that were annealed by switching bonds under a model of springs, with four H atoms on chosen sorts of site. The learned potential PET-MAD relaxed the lowest, and r²SCAN chose among eight for a low energy, a clean gap, a small field in the channel and a usual density. The cell was aged until 47 anneals and pushes with PET-MAD proposed nothing that r²SCAN put 0.01 eV lower. r²SCAN then relaxed its atoms and its period. A real interface has many local structures, and this is only one.", "method": "Plane-wave PAW DFT in our DFT code, with waves that fade out about a cutoff of 510 eV and end at 561, the one k-point (¼, ¼, ¼) and 0.01 eV of Gaussian smearing. A model of springs sketched routes for this step, with its possible partners and the sides from which they meet. PET-MAD and another learned potential followed those, and proposed 4 routes. The meta-GGA r²SCAN took a single point at each one's top, and relaxed the ends of each, with all atoms free in a fixed lattice. It ran a climbing-image nudged elastic band of five inner images on 4 of them, and the one with about the lowest top is given, with a preference for the named bonds and for low ends. The screened hybrid HSE06 then relaxed that route's ends and band again. The values in the double range-separated hybrid HISS and the long-range corrected hybrid LC-ωPBE are single points on HSE06's structures. The values in r²SCAN+rVV10 and the GGA RPBE are single points on r²SCAN's structures. The periodic images of each stage's fitted dipole are removed by this study's own model of layered dielectrics. Every functional's start, top and end were solved with a search for lower electronic states. This is one step at one site of one model, and another mechanism can be lower. The energies have no vibrations, tunnelling or temperature.", "known_errors": "Against 10 measured activation energies of H₂'s reaction with dangling bonds and of the H's loss, with zero-point terms, HSE06 was 0.35 eV off on average (16% of their size). That missed our marks, but beat predicting no change between like cases. The others' mean misses were: HISS 0.36 eV (17%), r²SCAN 0.39 eV (18%). At the Si and Ge of a channel, its barriers counted from H₂ in the gas were on average 0.33 eV too low (21%), and its energies to free an H atom 0.48 eV too high (18%). Some of the measured barriers count from H₂ dissolved in the oxide, which could move that first error by 0.1 eV (6%) either way. Those are all in Si, SiGe, SiC or SiO₂, and no other material's, passivant's or step's energy was checked. In 162 cases drawn at random, a wider search from another seed found a top over 0.1 eV lower in r²SCAN for 11, by up to 1.05 eV (65% of its barrier). In 124 cases, VASP's r²SCAN barrier on the same structures differed by 0.01 eV on average (0.9%). A site alone was relaxed once from the clean stack's structure, with no search for lower forms. ", "notes": ["In HSE06 and r²SCAN the H that is given off ends bonded to Si15, and not as a free atom.", "In r²SCAN the path passes a well of at least 0.54 eV, so it is more than one step, and only one of its tops was climbed.", "In HSE06, HISS and LC-ωPBE the end has spin or a change of bonds elsewhere in the stack. Its energy then depends on this thin cell, so no barrier or reaction energy uses it.", "In r²SCAN, r²SCAN+rVV10 and RPBE the end has a hole in the stack's own bands, or on atoms further from the site. Its energy then may depend on this thin cell, so no barrier or reaction energy uses it."], "conventions": "The reaction energy is the end's less the start's. Each is this route's own local minimum, with the reactants or the products side by side, and their lowest form can lie well under it. Atoms keep their numbers in the clean stack, but for added ones and the site's own H, which follow those, and z runs across the layers. Each near atom is given in one periodic image, so a bond may cross the cell's edge. An IAO charge is an atom's charge in our DFT code's intrinsic atomic orbitals.", "bonds_in_HSE06": {"broken": ["Si15–Ge20", "H213–H214"], "formed": ["Ge5–H213", "Si15–H214"]}, "barrier_eV": {"HSE06": 1.47, "HISS": 1.4, "LC-ωPBE": 1.36, "r²SCAN": 1.48, "r²SCAN+rVV10": 1.47, "RPBE": 1.75}, "eV over the neutral dangling bond alone and H₂ in the gas": {"start": {"HSE06": 0.01, "HISS": 0.0, "LC-ωPBE": 0.02, "r²SCAN": -0.02, "r²SCAN+rVV10": -0.11, "RPBE": 0.1}, "top": {"HSE06": 1.49, "HISS": 1.39, "LC-ωPBE": 1.38, "r²SCAN": 1.45, "r²SCAN+rVV10": 1.36, "RPBE": 1.85}}, "eV over the neutral passivated site alone and a free H atom": {"start": {"HSE06": -1.35, "HISS": -1.28, "LC-ωPBE": -1.19, "r²SCAN": -1.5, "r²SCAN+rVV10": -1.56, "RPBE": -1.52}, "top": {"HSE06": 0.12, "HISS": 0.12, "LC-ωPBE": 0.16, "r²SCAN": -0.02, "r²SCAN+rVV10": -0.09, "RPBE": 0.22}}, "reaction_energy_between_the_separated_parts_eV": {"HSE06": 1.36, "HISS": 1.28, "LC-ωPBE": 1.21, "r²SCAN": 1.48, "r²SCAN+rVV10": 1.45, "RPBE": 1.62}, "agreement_of_the_functionals": {"spread_of_the_barrier": "0.39 eV, or 27% of HSE06's barrier"}, "paths": {"HSE06": {"distance_along_it_angstrom": [0.0, 1.58, 2.68, 4.8, 6.21, 8.01, 9.67], "uncorrected_energy_eV": [0.0, 0.11, 1.38, 1.47, 0.85, 0.96, 0.33], "lengths_angstrom": {"Ge5–H213": [3.41, 2.41, 1.53, 1.52, 1.51, 1.52, 1.52], "Si15–Ge20": [2.49, 2.49, 2.48, 2.49, 2.47, 2.48, 3.41], "Si15–H214": [6.25, 6.05, 6.43, 4.39, 3.43, 2.64, 1.51], "H213–H214": [0.74, 0.75, 2.19, 2.21, 2.37, 3.49, 4.56]}}, "r²SCAN": {"distance_along_it_angstrom": [0.0, 1.25, 3.37, 4.87, 6.83, 8.56, 10.1], "uncorrected_energy_eV": [0.0, 0.02, 1.48, 0.42, 0.95, 0.91, 0.33], "lengths_angstrom": {"Ge5–H213": [3.45, 3.03, 1.52, 1.51, 1.52, 1.52, 1.52], "Si15–Ge20": [2.49, 2.49, 2.49, 2.47, 2.48, 2.48, 3.32], "Si15–H214": [6.29, 5.94, 4.63, 4.7, 3.27, 2.6, 1.51], "H213–H214": [0.74, 0.74, 2.01, 2.45, 2.35, 3.67, 4.58]}}}, "hydrogen's_vibrations_in_r²SCAN": {"moving_atoms_with_all_others_held": ["H213", "H214"], "harmonic_modes_per_cm": {"start": [79, 127, 146, 163, 244, 4403], "top": ["252i", 202, 400, 513, 594, 2125], "end": [546, 643, 688, 741, 2028, 2153], "H₂ in the gas": [4437]}, "zero_point_energy_to_add_eV": {"barrier": {"H": -0.082, "D": -0.058}, "top_over_H₂_in_the_gas": {"H": -0.04, "D": -0.03}, "reverse_barrier": {"H": -0.184, "D": -0.13}, "reaction_energy": {"H": 0.101, "D": 0.072}}}, "rates": {"about": "Estimates as (kT/h) exp(−barrier/kT), with any zero-point term above, and with no entropy or tunnelling. They are for atoms that already lie as at that end, so the supply of a reactant isn't in them. A barrier under 0.15 eV has none, nor has a path with no top between its ends, or an end that is held or that lies over a dip. The isotope ratio is from the harmonic partition functions of the modes above. An error of 0.1 eV is a factor of 18 at 125 °C, and of 6 at 400 °C.", "forward at 125 °C": {"log10_per_second": {"HSE06": -4.7, "HISS": -3.8, "LC-ωPBE": -3.3, "r²SCAN": -4.8, "r²SCAN+rVV10": -4.7, "RPBE": -8.2}, "spread_in_decades": 4.9, "rate_over_that_with_D_for_every_moving_H": 3.9}, "forward at 400 °C": {"log10_per_second": {"HSE06": 2.8, "HISS": 3.3, "LC-ωPBE": 3.6, "r²SCAN": 2.7, "r²SCAN+rVV10": 2.8, "RPBE": 0.7}, "spread_in_decades": 2.9, "rate_over_that_with_D_for_every_moving_H": 2.6}}, "electrons_in_HSE06": {"gap of Si₀.₅Ge₀.₅, eV": 0.93, "start": {"iao_charges": {"H213": 0.0, "H214": 0.0, "Ge5": -0.09}, "hirshfeld_spins": {"Ge5": 0.58}, "localised orbitals over the valence edge of Si₀.₅Ge₀.₅": [{"eV": -0.57, "spin": "up", "filling": 1.0, "largest_shares": {"Ge5": 0.22, "Ge13": 0.04, "Ge18": 0.04}}, {"eV": 0.96, "spin": "down", "filling": 0.0, "largest_shares": {"Ge5": 0.41}}]}, "top": {"iao_charges": {"H213": -0.01, "H214": 0.01, "Ge5": -0.06}, "hirshfeld_spins": {"H214": 0.72}}, "end": {"iao_charges": {"H213": -0.01, "H214": -0.14, "Ge5": -0.05}, "hirshfeld_spins": {"Ge20": 0.44}}}, "ends_in_HSE06": {"start": [{"atom": "H213", "bonds_angstrom": {"H214": 0.744}}, {"atom": "H214", "bonds_angstrom": {"H213": 0.744}}, {"atom": "Ge5", "bonds_angstrom": {"Si14": 2.41, "Si4": 2.449, "Ge13": 2.46}, "bond_angles_degrees": [103.2, 110.4, 112.4]}], "end": [{"atom": "H213", "bonds_angstrom": {"Ge5": 1.52}}, {"atom": "H214", "bonds_angstrom": {"Si15": 1.506}}, {"atom": "Ge5", "bonds_angstrom": {"H213": 1.52, "Si4": 2.416, "Si14": 2.427, "Ge13": 2.463}, "bond_angles_degrees": [101.7, 107.3, 109.1, 110.9, 112.5, 115.4]}]}, "near_atoms_in_HSE06_angstrom": {"start": {"H214": [0.21, 1.24, -1.44], "H213": [-0.22, 1.82, -1.26], "O207": [1.88, -1.12, 0.98], "O191": [-2.44, -0.3, -0.31], "Ge5": [-0.76, 1.49, 2.1], "Si4": [-2.39, -0.17, 1.33], "O170": [2.01, -1.2, -1.62], "O111": [-2.0, -1.62, 1.94], "Si8": [2.53, -0.54, 2.36], "Si14": [0.84, 0.46, 3.59], "Si116": [2.69, -0.63, -2.97], "O147": [2.33, 0.91, -3.28], "O187": [-2.79, 0.08, -3.01], "O110": [-3.85, 0.14, 1.99], "Si15": [-1.54, -2.5, 3.25], "O157": [1.11, 4.06, 1.32], "O161": [-0.78, 4.34, -0.56], "O175": [3.33, 3.15, -0.8], "O180": [-0.02, -4.68, 0.82], "O192": [0.18, 1.65, -4.57], "Si23": [-0.42, -1.07, 4.84], "Ge13": [-1.78, 3.24, 3.49], "Si126": [0.5, 5.02, 0.14], "Si7": [-0.79, -4.52, 2.3], "O202": [-2.88, 3.84, -1.89], "Si142": [1.78, 1.62, -4.63], "Si138": [-2.32, 4.8, -0.72], "Ge11": [3.8, -2.25, 3.48], "Si16": [0.79, -5.17, 3.88], "Ge24": [2.33, -3.64, 4.9], "Ge20": [-3.16, -3.61, 4.77]}, "top, those over 0.1 Å from the start": {"H214": [0.0, 0.0, 0.0], "H213": [-0.07, 2.05, 0.84]}, "end, those over 0.1 Å from the start": {"H214": [0.56, -2.21, 2.49], "H213": [0.02, 2.01, 0.86], "O207": [1.91, -1.0, 0.91], "O191": [-2.48, -0.2, -0.37], "O111": [-1.78, -1.58, 1.73], "O110": [-3.77, 0.04, 2.04], "Si15": [-0.89, -2.33, 2.87], "Ge20": [-3.24, -3.73, 4.91]}}, "other_routes_in_r²SCAN": ["Its top lies 0.02 eV over the given one's, and in it Ge5–Si14 also breaks.", "Its top lies 0.05 eV under the given one's.", "Its top lies 0.06 eV under the given one's."], "run_times": ["r²SCAN relaxation in our DFT code (212 atoms): 49 s on 16 vCPUs (AMD EPYC).", "r²SCAN single point with a search for lower states in our DFT code, 5 runs (211 to 213 atoms): 142 to 478 s each on 16 vCPUs (AMD EPYC, AMD EPYC 9755, Intel Xeon 6975P-C).", "sketches of the reaction's routes from a model of springs: 3 s on 2 vCPUs (AMD EPYC).", "searches for saddles and their ends with a learned potential, and not DFT (213 atoms): 26 s on one shared H100.", "r²SCAN single point in our DFT code, 4 runs (213 atoms): 78 to 120 s each on 16 vCPUs (AMD EPYC, Intel Xeon).", "r²SCAN relaxation of a reaction's end in our DFT code, 11 runs (211 to 213 atoms): 157 to 977 s each on 16 vCPUs (AMD EPYC, AMD EPYC 9755, Intel Xeon).", "search of the reaction's routes with the learned potential PET-MAD (213 atoms): 690 s on 16 vCPUs (Intel Xeon).", "r²SCAN elastic band in our DFT code, 4 runs (213 atoms): 647 to 1,630 s each on 32 vCPUs (AMD EPYC, Intel Xeon).", "HSE06 relaxation in our DFT code (212 atoms): 384 s on 16 vCPUs (AMD EPYC).", "HSE06 single point with a search for lower states in our DFT code, 3 runs (211 to 213 atoms): 33 to 47 s each on one H100.", "HSE06 relaxation of a reaction's end in our DFT code, 2 runs (211 to 213 atoms): 711 to 952 s each on 16 vCPUs (Intel Xeon, Intel Xeon 6975P-C).", "HSE06 relaxation of a reaction's end in our DFT code (213 atoms): 23 s on one H100.", "HSE06 elastic band in our DFT code (213 atoms): 335 s on one H100.", "HSE06 single point with a search for lower states in our DFT code, 2 runs (213 atoms): 1,238 to 1,371 s each on 32 vCPUs (AMD EPYC 9755).", "HISS single point with a search for lower states in our DFT code, 4 runs (211 to 213 atoms): 48 to 60 s each on one H100.", "HISS single point with a search for lower states in our DFT code (212 atoms): 56 s on one H200.", "RPBE single point with a search for lower states in our DFT code, 5 runs (211 to 213 atoms): 116 to 334 s each on 16 vCPUs (AMD EPYC 9755, Intel Xeon, Intel Xeon 6975P-C).", "r²SCAN+rVV10 single point with a search for lower states in our DFT code, 5 runs (211 to 213 atoms): 106 to 522 s each on 16 vCPUs (AMD EPYC, AMD EPYC 9755, Intel Xeon 6975P-C, Intel Xeon Platinum 8259CL).", "LC-ωPBE single point with a search for lower states in our DFT code, 2 runs (213 atoms): 1,506 to 4,848 s each on 32 vCPUs (AMD EPYC, Intel Xeon).", "LC-ωPBE single point with a search for lower states in our DFT code (212 atoms): 68 s on one H200.", "LC-ωPBE single point with a search for lower states in our DFT code, 2 runs (211 to 213 atoms): 78 to 81 s each on one H100.", "r²SCAN displacements of hydrogen in our DFT code, 3 runs (213 atoms): 478 to 1,386 s each on 16 vCPUs (AMD EPYC 9755, AMD EPYC 9R45)."]}